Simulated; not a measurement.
{"material": "amorphous MgZrO₃ on 4H-SiC", "family": "amorphous insulators on GaN and silicon carbide", "design": {"channel": "4H-SiC", "host": "Mg", "guest": "Zr", "share": 0.5, "nitrogen": 0}, "what": "one cell of amorphous MgZrO₃", "formula": "Mg22Zr22O66", "method": "Quenched from the melt with the learned potential PET-MAD, which also gave the vibrations, and relaxed with its cell in r²SCAN (our DFT code). The gap with vibrations is from one snapshot, so its difference from the gap at rest is noisy. A gap is at Γ. It passes over one filled level for every 20 anions, and up to as many empty ones that are spread over fewer than ten atoms. The optical permittivity is from r²SCAN in VASP.", "check_against_measurements": {"summary": "Barriers for holes were compared with 18 photoemission values from three groups, mostly of simple oxides on GaN. A change of insulator within one group's values was 0.63 eV off, against 1.03 eV for predicting no change, but among the metal oxides alone it was hardly better than predicting no change. Barriers for electrons failed the same check (1.6 eV off, no better than no change), and oxynitrides, the interface's own dipole and the other properties are unchecked.", "properties": {"barrier for holes": {"bar": "missed, with an error in a change of 0.63 eV, where 0.5 was allowed and predicting no change gives 1.03", "least_change_taken_as_resolved": "0.65 eV"}}, "failed": {"barrier for electrons": "an error in a change of 1.63 eV, against a bar of 0.50 and 1.60 for predicting no change"}}, "caveats": ["The hybrid's gaps of these glasses can miss those of real films by about 2 eV either way. Silica's is 9.9 eV against a measured 8.9 (Afanas'ev and Stesmans, 2000), and MgO's barriers on GaN are 2.3 eV for holes and 0.1 for electrons, against a measured 1.2 and 2.8 (Supardan and colleagues, 2019)."], "caution": "Some of these results are doubtful; see the notes after them.", "quench_ps": 14.1, "partly_crystallised": false, "density_g_cm3": 4.466, "optical_permittivity_zz": 3.836, "gap_ev": {"r2scan": 4.491, "hse06": 5.569, "dielectric_dependent_pbe0": 6.431, "dielectric_dependent_pbe0_with_vibrations": 5.83}, "cations": {"Mg": {"anions_around": 5.091, "median_bond_angstrom": 2.037}, "Zr": {"anions_around": 6.318, "median_bond_angstrom": 2.111}}, "largest_force_left_ev_angstrom": 0.038, "structure_from_learned_potential": {"lattice_angstrom": [[11.045, 0.0, 0.0], [0.0, 11.045, 0.0], [0.0, 0.0, 11.045]], "sites_fractional": [["O", 0.3454, 0.9983, 0.6342], ["Zr", 0.2763, 0.9085, 0.7863], ["O", 0.9607, 0.1745, 0.4622], ["O", 0.8162, 0.4645, 0.9502], ["O", 0.1409, 0.2309, 0.6593], ["Zr", 0.9469, 0.5241, 0.0668], ["Zr", 0.6219, 0.4043, 0.347], ["Zr", 0.5401, 0.9642, 0.6492], ["Mg", 0.8372, 0.71, 0.8387], ["O", 0.9375, 0.3919, 0.6954], ["Mg", 0.0977, 0.1019, 0.5456], ["O", 0.5458, 0.6036, 0.3021], ["O", 0.3568, 0.3805, 0.0605], ["O", 0.4174, 0.8144, 0.07], ["O", 0.0943, 0.976, 0.6725], ["O", 0.0999, 0.746, 0.2291], ["Mg", 0.4154, 0.645, 0.4155], ["O", 0.8862, 0.6223, 0.2106], ["Zr", 0.5328, 0.3416, 0.6301], ["O", 0.8931, 0.1329, 0.7211], ["Mg", 0.9367, 0.0264, 0.3408], ["Mg", 0.3806, 0.2788, 0.3964], ["Mg", 0.2234, 0.3872, 0.1747], ["O", 0.9201, 0.9118, 0.1868], ["O", 0.6992, 0.4676, 0.1895], ["O", 0.5846, 0.3388, 0.9634], ["O", 0.2631, 0.5529, 0.4551], ["Mg", 0.3133, 0.1838, 0.7], ["O", 0.2447, 0.9674, 0.1561], ["O", 0.169, 0.2205, 0.0908], ["Zr", 0.5955, 0.0974, 0.3505], ["Mg", 0.1967, 0.3888, 0.5174], ["O", 0.2011, 0.2944, 0.3447], ["O", 0.4854, 0.1938, 0.7491], ["O", 0.9617, 0.6955, 0.9741], ["Zr", 0.5896, 0.1656, 0.8993], ["O", 0.7838, 0.1987, 0.946], ["Mg", 0.7427, 0.8961, 0.4682], ["O", 0.7009, 0.0666, 0.5357], ["O", 0.5617, 0.255, 0.458], ["Mg", 0.2911, 0.2036, 0.9635], ["O", 0.8026, 0.3381, 0.4133], ["O", 0.4418, 0.6795, 0.5878], ["O", 0.7464, 0.7902, 0.3219], ["Zr", 0.8207, 0.0149, 0.8484], ["Mg", 0.4744, 0.2647, 0.1445], ["Mg", 0.8425, 0.3173, 0.825], ["Mg", 0.7299, 0.3247, 0.0846], ["O", 0.0873, 0.4956, 0.9342], ["O", 0.5661, 0.9776, 0.2126], ["O", 0.4498, 0.3895, 0.2797], ["Zr", 0.8068, 0.2042, 0.5712], ["O", 0.4501, 0.1329, 0.0143], ["Mg", 0.9347, 0.7744, 0.3137], ["Zr", 0.2822, 0.7807, 0.1838], ["O", 0.9812, 0.0198, 0.9566], ["O", 0.5073, 0.5774, 0.0028], ["O", 0.6339, 0.2412, 0.2229], ["Zr", 0.6108, 0.6408, 0.6416], ["O", 0.0674, 0.4619, 0.2107], ["O", 0.455, 0.8719, 0.8045], ["O", 0.1718, 0.8172, 0.935], ["O", 0.2798, 0.5891, 0.2053], ["Zr", 0.21, 0.1151, 0.2584], ["Mg", 0.6485, 0.5093, 0.9079], ["O", 0.5819, 0.4832, 0.5192], ["O", 0.1445, 0.5056, 0.6605], ["O", 0.1839, 0.0269, 0.4131], ["O", 0.0163, 0.1467, 0.2406], ["O", 0.9256, 0.9011, 0.4712], ["Zr", 0.1196, 0.6636, 0.8527], ["O", 0.974, 0.6631, 0.7275], ["Mg", 0.4252, 0.9878, 0.1125], ["Zr", 0.005, 0.8281, 0.6212], ["O", 0.2399, 0.0767, 0.8477], ["O", 0.0196, 0.2571, 0.8922], ["Zr", 0.9883, 0.1809, 0.0544], ["O", 0.3553, 0.3137, 0.5692], ["O", 0.9022, 0.3244, 0.1403], ["O", 0.3944, 0.1455, 0.2729], ["Zr", 0.1128, 0.3742, 0.7814], ["Zr", 0.9662, 0.3165, 0.3267], ["O", 0.8753, 0.867, 0.7569], ["O", 0.6827, 0.76, 0.0744], ["Mg", 0.0298, 0.8555, 0.0547], ["O", 0.2868, 0.3268, 0.8321], ["Zr", 0.7321, 0.925, 0.1596], ["O", 0.5251, 0.4794, 0.7598], ["O", 0.6442, 0.8225, 0.6014], ["O", 0.3347, 0.7939, 0.3528], ["O", 0.656, 0.0389, 0.7722], ["O", 0.6657, 0.6699, 0.8214], ["Mg", 0.332, 0.9361, 0.4592], ["Mg", 0.283, 0.6207, 0.6355], ["Zr", 0.1299, 0.5917, 0.337], ["Mg", 0.4431, 0.5278, 0.1659], ["O", 0.502, 0.9826, 0.4639], ["Mg", 0.5372, 0.7559, 0.9494], ["O", 0.7824, 0.6034, 0.5771], ["Zr", 0.6997, 0.6518, 0.2144], ["O", 0.7057, 0.3004, 0.6936], ["O", 0.7631, 0.0355, 0.3155], ["O", 0.1846, 0.7645, 0.6915], ["Zr", 0.3974, 0.4666, 0.8999], ["Mg", 0.067, 0.1055, 0.7936], ["O", 0.0238, 0.6841, 0.4728], ["O", 0.0337, 0.4463, 0.4432], ["Zr", 0.9461, 0.5381, 0.5862], ["O", 0.704, 0.9915, 0.993], ["O", 0.2952, 0.5969, 0.832]]}, "structure_after_r2scan": {"lattice_angstrom": [[11.276, 0.011, -0.065], [0.011, 11.2, 0.055], [-0.065, 0.055, 10.593]], "sites_fractional": [["O", 0.3401, 0.9895, 0.6378], ["Zr", 0.2713, 0.9035, 0.7938], ["O", 0.9571, 0.1808, 0.4652], ["O", 0.8115, 0.4598, 0.9517], ["O", 0.1407, 0.228, 0.6592], ["Zr", 0.9367, 0.5264, 0.0727], ["Zr", 0.6296, 0.4084, 0.3543], ["Zr", 0.5278, 0.9547, 0.6586], ["Mg", 0.8333, 0.7019, 0.8275], ["O", 0.9322, 0.3922, 0.6928], ["Mg", 0.089, 0.098, 0.5474], ["O", 0.5479, 0.6084, 0.3115], ["O", 0.3542, 0.3825, 0.0711], ["O", 0.4212, 0.8228, 0.0712], ["O", 0.091, 0.9704, 0.68], ["O", 0.099, 0.7498, 0.2208], ["Mg", 0.4064, 0.6579, 0.4088], ["O", 0.8838, 0.6265, 0.221], ["Zr", 0.5343, 0.3318, 0.6386], ["O", 0.8917, 0.1315, 0.7138], ["Mg", 0.9089, 0.0374, 0.3462], ["Mg", 0.3681, 0.2773, 0.3845], ["Mg", 0.2008, 0.3772, 0.1489], ["O", 0.9132, 0.9055, 0.1775], ["O", 0.7052, 0.4765, 0.1946], ["O", 0.5868, 0.3316, 0.9765], ["O", 0.2633, 0.5579, 0.4582], ["Mg", 0.3106, 0.1777, 0.6973], ["O", 0.2485, 0.9738, 0.1491], ["O", 0.1593, 0.2164, 0.0816], ["Zr", 0.6182, 0.1011, 0.3447], ["Mg", 0.2023, 0.3935, 0.5195], ["O", 0.194, 0.2978, 0.3374], ["O", 0.4792, 0.1873, 0.7545], ["O", 0.9566, 0.6897, 0.9706], ["Zr", 0.5988, 0.1637, 0.8992], ["O", 0.7898, 0.1946, 0.9618], ["Mg", 0.7583, 0.8751, 0.4968], ["O", 0.7502, 0.0573, 0.4808], ["O", 0.6122, 0.2497, 0.4822], ["Mg", 0.2943, 0.1939, 0.9661], ["O", 0.8188, 0.3586, 0.4257], ["O", 0.4407, 0.6741, 0.5905], ["O", 0.7485, 0.8067, 0.3253], ["Zr", 0.82, 0.0074, 0.8273], ["Mg", 0.4784, 0.2709, 0.141], ["Mg", 0.8426, 0.3167, 0.8321], ["Mg", 0.7333, 0.326, 0.0945], ["O", 0.083, 0.4898, 0.9412], ["O", 0.5745, 0.9727, 0.222], ["O", 0.4602, 0.3913, 0.295], ["Zr", 0.7974, 0.2144, 0.5647], ["O", 0.4579, 0.1324, 0.0133], ["Mg", 0.939, 0.7802, 0.3122], ["Zr", 0.2795, 0.7891, 0.1705], ["O", 0.9725, 0.0132, 0.9476], ["O", 0.5019, 0.5736, 0.0077], ["O", 0.6309, 0.254, 0.2328], ["Zr", 0.6075, 0.6347, 0.6379], ["O", 0.0692, 0.4717, 0.2044], ["O", 0.4478, 0.8635, 0.8117], ["O", 0.1719, 0.8038, 0.9485], ["O", 0.2864, 0.6048, 0.2101], ["Zr", 0.2036, 0.1151, 0.2504], ["Mg", 0.6431, 0.5026, 0.9172], ["O", 0.5912, 0.4764, 0.5308], ["O", 0.1432, 0.5041, 0.6698], ["O", 0.1929, 0.0406, 0.4195], ["O", 0.0168, 0.1384, 0.2427], ["O", 0.9364, 0.8998, 0.465], ["Zr", 0.117, 0.653, 0.8557], ["O", 0.9746, 0.6588, 0.724], ["Mg", 0.4302, 0.9943, 0.1254], ["Zr", 0.0138, 0.8212, 0.6174], ["O", 0.2382, 0.0704, 0.8519], ["O", 0.0098, 0.252, 0.8941], ["Zr", 0.9637, 0.1699, 0.0578], ["O", 0.362, 0.3075, 0.5633], ["O", 0.9051, 0.3266, 0.1496], ["O", 0.3899, 0.1486, 0.2629], ["Zr", 0.1074, 0.3661, 0.785], ["Zr", 0.9771, 0.3174, 0.3324], ["O", 0.8644, 0.8587, 0.7354], ["O", 0.6806, 0.756, 0.0731], ["Mg", 0.0242, 0.8443, 0.0538], ["O", 0.2814, 0.3253, 0.8363], ["Zr", 0.7341, 0.9279, 0.1459], ["O", 0.5193, 0.472, 0.765], ["O", 0.6313, 0.8194, 0.6037], ["O", 0.3364, 0.8107, 0.3485], ["O", 0.6601, 0.048, 0.7412], ["O", 0.6645, 0.6585, 0.821], ["Mg", 0.3418, 0.9551, 0.4506], ["Mg", 0.2826, 0.6204, 0.6388], ["Zr", 0.133, 0.5969, 0.3315], ["Mg", 0.4385, 0.5274, 0.1766], ["O", 0.5074, 0.0127, 0.4765], ["Mg", 0.5335, 0.7498, 0.9533], ["O", 0.7835, 0.6185, 0.5675], ["Zr", 0.6997, 0.6607, 0.2275], ["O", 0.7008, 0.2895, 0.7187], ["O", 0.7751, 0.0805, 0.2389], ["O", 0.1838, 0.7604, 0.6944], ["Zr", 0.3923, 0.4654, 0.9021], ["Mg", 0.066, 0.1006, 0.8023], ["O", 0.027, 0.6837, 0.47], ["O", 0.0432, 0.4509, 0.4437], ["Zr", 0.9401, 0.5365, 0.5781], ["O", 0.6928, 0.9885, 0.9688], ["O", 0.2923, 0.5961, 0.8398]]}, "notes_on_the_results": {"known_limit": "Against 12 measured cases on GaN and SiC, ten of this method's conduction edges were within about 0.8 eV, as often high as low. MgO's was about 3 eV too low, and that of an oxide of Al and Ti 1.5 eV too high. So a change in the barrier for electrons between insulators was no better than predicting none. "}, "run_times": ["r²SCAN and HSE06 on the channel's crystal in our DFT code (8 atoms): 8 s on 16 vCPUs (Intel Xeon).", "melt, quench and vibrations of the glass with PET-MAD, 6 runs (110 atoms): 1,913 to 2,056 s each on 4 vCPUs (AMD EPYC).", "r²SCAN relaxation of the glass in our DFT code, 6 runs (110 atoms): 125 to 583 s each on 16 vCPUs (AMD EPYC).", "levels of the glass in our DFT code, once with HSE06 and twice with dielectric-dependent PBE0, 6 runs (110 atoms): 225 to 669 s each on 16 vCPUs (AMD EPYC).", "melt and quench of the insulator on the channel with PET-MAD, 10 runs (285 atoms): 1,089 to 1,690 s each on 16 vCPUs (AMD EPYC, Intel Xeon).", "r²SCAN relaxation of the stack in our DFT code, 10 runs (381 atoms): 170 to 395 s each on 16 vCPUs (AMD EPYC, Intel Xeon)."]}